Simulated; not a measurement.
{"material": "amorphous Mg₀.₆Ti₀.₄O₁.₄ on GaAs", "family": "amorphous insulators on silicon, germanium and other cubic channels", "design": {"channel": "GaAs", "host": "Mg", "guest": "Ti", "share": 0.4, "nitrogen": 0}, "what": "one cell of amorphous Mg₀.₆Ti₀.₄O₁.₄", "formula": "Mg30Ti20O70", "method": "Quenched from the melt with the learned potential PET-MAD, which also gave the vibrations, and relaxed with its cell in r²SCAN (our DFT code). The gap with vibrations is from one snapshot, so its difference from the gap at rest is noisy. A gap is at Γ. It passes over one filled level for every 20 anions, and up to as many empty ones that are spread over fewer than ten atoms. The optical permittivity is from r²SCAN in VASP.", "check_against_measurements": {"summary": "This method failed its check, against internal photoemission from one group on 12 channels and photoemission from seven groups on silicon. Between channels, a change in the insulator's conduction edge over the channel's valence edge was 0.68 eV off (root mean square), where 0.5 was allowed and predicting no change gives 0.70. A change of insulator was 0.69 eV off for electrons, against 0.64, and 0.87 for holes, against 0.92. Without silica, both were about twice as far off as predicting no change. Against internal photoemission, the conduction edges of insulators other than silica lay 0.5 eV too low on silicon, on average, and 0.5 eV too high on germanium. Barriers for holes were 0.7 eV too high on average, and Al₂O₃'s and HfO₂'s on silicon 0.9 to 2.3 eV too high. Nine of the alloy channels weren't compared, SiGe among them. The channel's gap, which the barrier for electrons subtracts, is unchecked, as are the density, the permittivity and the bonds.", "properties": {}}, "caveats": ["By our own rule, a cell is partly crystallised if its cations' strongest Bragg peak is over half a perfect crystal's. Glassy ones have 0.15 to 0.4 of it, and some lie between.", "The hybrid's gaps of these glasses can miss those of real films by about 2 eV either way. Silica's is 9.9 eV against a measured 8.9 (Afanas'ev and Stesmans, 2000)."], "quench_ps": 14.4, "partly_crystallised": false, "density_g_cm3": 3.235, "optical_permittivity_zz": 3.64, "gap_ev": {"r2scan": 3.831, "hse06": 5.128, "dielectric_dependent_pbe0": 6.156, "dielectric_dependent_pbe0_with_vibrations": 5.844}, "cations": {"Mg": {"anions_around": 4.9, "median_bond_angstrom": 2.045}, "Ti": {"anions_around": 5.0, "median_bond_angstrom": 1.888}}, "largest_force_left_ev_angstrom": 0.029, "structure_from_learned_potential": {"lattice_angstrom": [[11.283, 0.0, 0.0], [0.0, 11.283, 0.0], [0.0, 0.0, 11.283]], "sites_fractional": [["Ti", 0.7875, 0.1297, 0.1068], ["Mg", 0.0363, 0.1438, 0.237], ["Ti", 0.8898, 0.5058, 0.0323], ["Mg", 0.5083, 0.2556, 0.7811], ["Ti", 0.667, 0.7823, 0.4844], ["O", 0.6734, 0.2875, 0.8247], ["O", 0.6082, 0.4965, 0.1386], ["O", 0.5176, 0.6693, 0.7931], ["O", 0.3336, 0.2631, 0.7412], ["Mg", 0.5942, 0.8822, 0.0724], ["O", 0.086, 0.4912, 0.237], ["Mg", 0.0976, 0.8989, 0.3659], ["O", 0.1179, 0.2477, 0.6158], ["O", 0.7784, 0.4552, 0.9262], ["Ti", 0.9539, 0.6698, 0.767], ["Mg", 0.4767, 0.5795, 0.4414], ["O", 0.329, 0.1228, 0.0678], ["Mg", 0.2065, 0.6266, 0.6778], ["O", 0.8994, 0.8239, 0.7439], ["Ti", 0.1788, 0.3821, 0.1651], ["O", 0.4268, 0.8946, 0.0018], ["O", 0.033, 0.4603, 0.9808], ["O", 0.524, 0.1258, 0.9074], ["O", 0.5403, 0.1679, 0.6125], ["O", 0.994, 0.8498, 0.214], ["O", 0.8794, 0.6304, 0.1411], ["Ti", 0.3297, 0.3977, 0.6252], ["O", 0.4906, 0.7141, 0.1434], ["Ti", 0.4301, 0.9958, 0.8814], ["O", 0.2699, 0.5179, 0.5326], ["O", 0.0967, 0.6987, 0.3641], ["O", 0.0474, 0.6806, 0.6067], ["Mg", 0.1551, 0.5879, 0.966], ["O", 0.4633, 0.9615, 0.469], ["O", 0.1645, 0.7385, 0.0784], ["O", 0.4873, 0.4202, 0.6474], ["O", 0.7237, 0.7899, 0.1678], ["O", 0.6455, 0.1669, 0.3825], ["Mg", 0.8098, 0.5112, 0.5381], ["Ti", 0.5661, 0.0328, 0.3433], ["O", 0.2615, 0.4563, 0.0369], ["Ti", 0.623, 0.6533, 0.199], ["Ti", 0.1893, 0.1082, 0.9972], ["Mg", 0.9564, 0.1762, 0.6522], ["Mg", 0.2201, 0.5712, 0.3689], ["Ti", 0.9729, 0.6949, 0.4698], ["Mg", 0.0384, 0.6715, 0.2058], ["Mg", 0.5998, 0.3207, 0.5261], ["Ti", 0.1961, 0.1595, 0.7254], ["O", 0.8637, 0.0816, 0.2479], ["O", 0.921, 0.2911, 0.7775], ["O", 0.9188, 0.8854, 0.9994], ["O", 0.7927, 0.6855, 0.5089], ["Mg", 0.1966, 0.9139, 0.6588], ["O", 0.1547, 0.2299, 0.8773], ["O", 0.3206, 0.4636, 0.26], ["Mg", 0.4651, 0.5134, 0.8001], ["Mg", 0.3405, 0.8005, 0.1261], ["O", 0.7871, 0.0294, 0.7708], ["O", 0.2878, 0.0619, 0.6129], ["O", 0.7384, 0.3742, 0.6113], ["O", 0.2833, 0.0452, 0.8403], ["Mg", 0.43, 0.459, 0.1028], ["Mg", 0.1473, 0.2228, 0.4428], ["O", 0.1046, 0.974, 0.9354], ["Mg", 0.716, 0.1294, 0.8868], ["Mg", 0.9992, 0.2876, 0.9431], ["O", 0.3552, 0.6831, 0.3736], ["O", 0.8671, 0.5401, 0.709], ["O", 0.9382, 0.5331, 0.4216], ["O", 0.4116, 0.1374, 0.3542], ["Ti", 0.9182, 0.4106, 0.3087], ["O", 0.5142, 0.4052, 0.3982], ["Ti", 0.4631, 0.7772, 0.6998], ["O", 0.8945, 0.6535, 0.9239], ["Mg", 0.8395, 0.9009, 0.2875], ["Mg", 0.2725, 0.0729, 0.2521], ["O", 0.3035, 0.7767, 0.7006], ["Ti", 0.3863, 0.3217, 0.3249], ["Ti", 0.3481, 0.8372, 0.4125], ["O", 0.5179, 0.7274, 0.5483], ["O", 0.5205, 0.9195, 0.7642], ["Mg", 0.823, 0.1868, 0.3957], ["O", 0.2171, 0.8623, 0.4932], ["Mg", 0.6901, 0.0666, 0.6232], ["Mg", 0.8844, 0.9335, 0.5966], ["O", 0.2895, 0.4902, 0.7664], ["Mg", 0.506, 0.1568, 0.0886], ["O", 0.9882, 0.2734, 0.3596], ["Mg", 0.6392, 0.3764, 0.9869], ["O", 0.3294, 0.2753, 0.4994], ["O", 0.1051, 0.6555, 0.8193], ["O", 0.7054, 0.0201, 0.0322], ["O", 0.6923, 0.7945, 0.939], ["Mg", 0.6347, 0.3528, 0.2531], ["O", 0.1331, 0.0238, 0.1398], ["O", 0.2261, 0.2673, 0.2817], ["Mg", 0.2895, 0.3597, 0.8894], ["O", 0.9387, 0.86, 0.4461], ["O", 0.6801, 0.9052, 0.372], ["O", 0.6157, 0.6494, 0.3563], ["O", 0.8824, 0.1625, 0.9837], ["Ti", 0.072, 0.8851, 0.072], ["O", 0.7013, 0.887, 0.6048], ["O", 0.4658, 0.3003, 0.1865], ["Mg", 0.7164, 0.8658, 0.7822], ["O", 0.8776, 0.3887, 0.1513], ["O", 0.0603, 0.0347, 0.7041], ["Mg", 0.9504, 0.9751, 0.8436], ["O", 0.5419, 0.0144, 0.1913], ["O", 0.3036, 0.8961, 0.2686], ["O", 0.1299, 0.0696, 0.3662], ["Ti", 0.4065, 0.119, 0.5259], ["O", 0.8444, 0.103, 0.5449], ["Ti", 0.8195, 0.7624, 0.0255], ["Ti", 0.7982, 0.3878, 0.7646], ["O", 0.4712, 0.3971, 0.9282], ["O", 0.6706, 0.2463, 0.105], ["O", 0.1021, 0.2471, 0.0935], ["O", 0.7717, 0.369, 0.3656]]}, "structure_after_r2scan": {"lattice_angstrom": [[11.331, 0.048, -0.234], [0.048, 11.12, -0.099], [-0.234, -0.099, 11.438]], "sites_fractional": [["Ti", 0.7983, 0.1516, 0.1123], ["Mg", 0.053, 0.1502, 0.2491], ["Ti", 0.8874, 0.5129, 0.0368], ["Mg", 0.5071, 0.2462, 0.782], ["Ti", 0.6702, 0.7972, 0.4704], ["O", 0.6695, 0.2898, 0.8249], ["O", 0.6127, 0.4899, 0.1494], ["O", 0.5281, 0.6397, 0.7955], ["O", 0.3335, 0.2355, 0.7633], ["Mg", 0.5999, 0.9067, 0.0533], ["O", 0.0834, 0.496, 0.2426], ["Mg", 0.1037, 0.8936, 0.3781], ["O", 0.1412, 0.256, 0.6253], ["O", 0.7731, 0.4624, 0.9279], ["Ti", 0.9468, 0.6754, 0.765], ["Mg", 0.4951, 0.5826, 0.4336], ["O", 0.3282, 0.1611, 0.02], ["Mg", 0.1918, 0.6138, 0.6833], ["O", 0.8987, 0.8333, 0.7394], ["Ti", 0.1797, 0.3837, 0.1775], ["O", 0.4289, 0.8854, 0.9926], ["O", 0.0227, 0.461, 0.9781], ["O", 0.5311, 0.1053, 0.9019], ["O", 0.5457, 0.1663, 0.6121], ["O", 0.0011, 0.8698, 0.2212], ["O", 0.8915, 0.6505, 0.1292], ["Ti", 0.291, 0.3717, 0.6434], ["O", 0.438, 0.6512, 0.1239], ["Ti", 0.4297, 0.9783, 0.8673], ["O", 0.2276, 0.4913, 0.5544], ["O", 0.0923, 0.7038, 0.3689], ["O", 0.0454, 0.6934, 0.609], ["Mg", 0.1629, 0.5389, 0.928], ["O", 0.4825, 0.9516, 0.4606], ["O", 0.1616, 0.7565, 0.085], ["O", 0.4539, 0.4028, 0.6723], ["O", 0.6823, 0.7648, 0.1237], ["O", 0.6566, 0.1683, 0.3506], ["Mg", 0.8057, 0.507, 0.5274], ["Ti", 0.5714, 0.035, 0.3252], ["O", 0.2559, 0.4371, 0.0472], ["Ti", 0.5898, 0.6496, 0.1826], ["Ti", 0.1747, 0.1257, 0.0167], ["Mg", 0.9708, 0.2013, 0.65], ["Mg", 0.207, 0.5636, 0.391], ["Ti", 0.9701, 0.7017, 0.4718], ["Mg", 0.0475, 0.6822, 0.2031], ["Mg", 0.5631, 0.3392, 0.5578], ["Ti", 0.198, 0.1356, 0.7365], ["O", 0.8808, 0.1043, 0.2522], ["O", 0.9132, 0.3069, 0.771], ["O", 0.9232, 0.8848, 0.9983], ["O", 0.7898, 0.6897, 0.4882], ["Mg", 0.2335, 0.8967, 0.6556], ["O", 0.142, 0.2198, 0.8744], ["O", 0.3092, 0.4571, 0.278], ["Mg", 0.4408, 0.4996, 0.8169], ["Mg", 0.3363, 0.7941, 0.1123], ["O", 0.7886, 0.0415, 0.7698], ["O", 0.2911, 0.0617, 0.5999], ["O", 0.7167, 0.389, 0.6138], ["O", 0.2796, 0.9945, 0.8037], ["Mg", 0.4248, 0.4656, 0.1106], ["Mg", 0.1622, 0.2198, 0.4536], ["O", 0.0989, 0.9944, 0.9452], ["Mg", 0.7178, 0.1305, 0.8929], ["Mg", 0.9919, 0.2922, 0.9324], ["O", 0.3488, 0.6619, 0.4021], ["O", 0.8617, 0.5469, 0.6996], ["O", 0.9475, 0.5347, 0.4319], ["O", 0.4198, 0.133, 0.3572], ["Ti", 0.9286, 0.4182, 0.3128], ["O", 0.5184, 0.4079, 0.4063], ["Ti", 0.4738, 0.7455, 0.6986], ["O", 0.8749, 0.6591, 0.91], ["Mg", 0.8606, 0.9328, 0.3033], ["Mg", 0.2792, 0.056, 0.2768], ["O", 0.3142, 0.741, 0.6915], ["Ti", 0.3875, 0.3178, 0.3317], ["Ti", 0.3647, 0.8221, 0.4116], ["O", 0.5407, 0.7187, 0.5519], ["O", 0.5157, 0.8991, 0.7526], ["Mg", 0.8284, 0.202, 0.3963], ["O", 0.2394, 0.8617, 0.4889], ["Mg", 0.7068, 0.0896, 0.6205], ["Mg", 0.9048, 0.9535, 0.601], ["O", 0.2647, 0.471, 0.7939], ["Mg", 0.5006, 0.1708, 0.0777], ["O", 0.0044, 0.2839, 0.368], ["Mg", 0.6397, 0.3843, 0.992], ["O", 0.3391, 0.2712, 0.5033], ["O", 0.0967, 0.6533, 0.8216], ["O", 0.7257, 0.0262, 0.0537], ["O", 0.6941, 0.8312, 0.9155], ["Mg", 0.6359, 0.3456, 0.2639], ["O", 0.1585, 0.0288, 0.1503], ["O", 0.2298, 0.2529, 0.2807], ["Mg", 0.303, 0.3178, 0.9171], ["O", 0.945, 0.8726, 0.4521], ["O", 0.6928, 0.9122, 0.349], ["O", 0.5897, 0.685, 0.3375], ["O", 0.8774, 0.1761, 0.9812], ["Ti", 0.0718, 0.8948, 0.0793], ["O", 0.7126, 0.9074, 0.5855], ["O", 0.4631, 0.3022, 0.1963], ["Mg", 0.7204, 0.8782, 0.7583], ["O", 0.8755, 0.3989, 0.1562], ["O", 0.0528, 0.0433, 0.7002], ["Mg", 0.9485, 0.9812, 0.8466], ["O", 0.5287, 0.0225, 0.1752], ["O", 0.3264, 0.8796, 0.2676], ["O", 0.1383, 0.0644, 0.3775], ["Ti", 0.416, 0.1053, 0.5239], ["O", 0.8551, 0.1239, 0.5446], ["Ti", 0.8097, 0.77, 0.0071], ["Ti", 0.7846, 0.3993, 0.765], ["O", 0.4689, 0.387, 0.9452], ["O", 0.6662, 0.2515, 0.1018], ["O", 0.0917, 0.2511, 0.0988], ["O", 0.7825, 0.3797, 0.3701]]}, "run_times": ["r²SCAN and HSE06 on the channel's crystal in our DFT code (8 atoms): 46 s on 16 vCPUs (Intel Xeon).", "melt, quench and vibrations of the glass with PET-MAD, 6 runs (120 atoms): 4,976 to 8,808 s each on 4 vCPUs (AMD EPYC).", "r²SCAN relaxation of the glass in our DFT code, 6 runs (120 atoms): 245 to 860 s each on 16 vCPUs (AMD EPYC, Intel Xeon).", "levels of the glass in our DFT code, once with HSE06 and twice with dielectric-dependent PBE0, 6 runs (120 atoms): 356 to 1,437 s each on 16 vCPUs (AMD EPYC, Intel Xeon).", "melt and quench of the insulator on the channel with PET-MAD, 10 runs (244 atoms): 561 to 2,334 s each on 16 vCPUs (AMD EPYC, Intel Xeon).", "r²SCAN relaxation of the stack in our DFT code, 10 runs (244 atoms): 209 to 630 s each on 16 vCPUs (AMD EPYC, Intel Xeon)."]}